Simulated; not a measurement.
{"formula": "Rb3SrMn2F9", "space_group": "P-3m1", "property": "effective masses", "method": {"name": "r²SCAN+U without spin–orbit coupling or phonons, as the bare bands' conductivity masses, averaged over each edge's carriers at 300 K", "program": "The DFT code and BoltzTraP2 26.3.1"}, "notes": ["A carrier's mass is the harmonic mean over directions.", "The distance to the next band is the least at one k-point, among the states within 0.1 eV of the edge.", "The moments are held in their order, which a real crystal may have lost at 300 K. Another order, even of nearly the same energy, can halve or double a heavy mass.", "Values are capped at 50 mₑ. A heavier mass is only rough, and the interpolation's noise can make it far too light.", "These masses can depend strongly on the U, and with the same U two codes differed by a quarter in one of our tests. Real carriers in such a crystal may hop as small polarons, which are left out.", "The remaining notes are on the crystal's structure and ground state.", "In our tests on five chlorides and bromides, the gap in r²SCAN with a U was up to 1.5 eV too narrow. We have tested no fluoride, whose gap may be several eV too narrow.", "r²SCAN+U can choose the wrong magnetic order, or give one to a crystal that really has none."], "caution": "Some of these results are doubtful; see the notes after them.", "structure": {"cell": {"a": 6.187, "c": 7.684}, "sites": [["Rb", "1a", 0, 0, 0], ["Rb", "2d", "1/3", "2/3", 0.3169], ["Sr", "1b", 0, 0, 0.5], ["Mn", "2d", "1/3", "2/3", 0.8453], ["F", "3e", 0.5, 0, 0], ["F", "6i", 0.1752, 0.8248, 0.6849]], "relaxed_in": "r²SCAN+U (U = 1.7 eV on Mn)", "starting_structure": "a calculated one from the Alexandria database"}, "values": {"electron_mass_mₑ": 0.5, "electron_density_of_states_mass_mₑ": 0.5, "effective_density_of_conduction_states_at_300_K_per_cm3": 8.8e+18, "conduction_bottom_at": "Γ", "distance_to_the_next_conduction_band_of_its_spin_eV": 1.54, "hole_mass_mₑ": "over 50", "hole_masses_by_direction_mₑ": {"in the ab plane": "over 50", "along c": "over 50"}, "hole_density_of_states_mass_mₑ": 48, "effective_density_of_valence_states_at_300_K_per_cm3": 8.3e+21, "valence_top_at": "M", "distance_to_the_next_valence_band_of_its_spin_eV": 0.0}, "ground_state": {"method": "r²SCAN+U", "program": "dft", "energy_above_hull_meV_per_atom": 32, "magnetic_order": "antiferromagnetic"}, "notes_on_the_results": {"notes": ["Holes, whose edge lies at M: 120 mₑ in the ab plane and 330 along c, with a harmonic mean of 150. Their density-of-states mass, with all bands and valleys, is 47.7 mₑ. At the edge's own wavevector, the next band of its spin lies 0.06 eV lower. Among the states within 0.1 eV of the edge, that vertical distance falls to zero.", "HSE06 puts the valence top at Γ, so the holes' masses may differ from these."], "on_the_method": {"known_error": "We have no test on magnets or on bands as narrow as its holes', whose masses depend strongly on the functional and the U, and whose real carriers often hop as small polarons."}}, "run_times": {"this_property": ["r²SCAN+U single point with band energies, 5 runs (15 atoms, 144 k-points, spin-polarised): from 25 s (bands at 58 k-points) to 3.4 min (bands at 320 k-points) on 16 vCPUs (Intel Xeon), summing to 6.3 min.", "r²SCAN+U single point with band energies (15 atoms, 144 k-points, bands at 1 k-point, spin-polarised): 62 s on 4 vCPUs (Intel Xeon).", "BoltzTraP2, band interpolation and Boltzmann transport (15 atoms, 6 bands, 123 irreducible k-points): 3 s on 4 vCPUs (AMD EPYC).", "Together these used 1.8 vCPU-hours."]}}